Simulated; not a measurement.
{"formula": "Sc3Co2Ag", "space_group": "P4/mmm", "property": "magnetic moments under pressure", "method": {"name": "r²SCAN, from cells of slightly less and more volume with the shape and atoms relaxed, at 0 K", "program": "dft", "known_error": "In our tests of r²SCAN on three strongly magnetic metals, the net moment's fall with pressure was within 12% of the measured one in two of them, but three times too small in YFe₂, and in 29 crystals whose d ln m/d ln V was 1 or more, another meta-GGA found no magnetic order in half, and typically differed by a factor of two in the rest."}, "notes": ["The remaining notes are on the crystal's structure and ground state.", "r²SCAN can give a metal moments that are too large, or that the real one lacks, and can choose the wrong order."], "structure": {"cell": {"a": 3.175, "c": 10.149}, "sites": [["Sc", "1a", 0, 0, 0], ["Sc", "2g", 0, 0, 0.3048], ["Co", "2h", 0.5, 0.5, 0.1587], ["Ag", "1d", 0.5, 0.5, 0.5]], "relaxed_in": "r²SCAN", "starting_structure": "a guess, made by putting other elements into another crystal's structure, and relaxing or resizing it with learned potentials"}, "values": {"log_moment_slope_with_log_volume": 1.43, "hydrostatic_bulk_modulus_GPa": 93.5}, "ground_state": {"method": "r²SCAN", "program": "dft", "energy_above_hull_meV_per_atom": 0, "magnetic_order": "antiferromagnetic"}, "notes_on_the_results": {"notes": ["With 2% less and more volume (steps of 0.02 in ln V), and the shape and atoms relaxed, in the same magnetic order, the pressure changes by +1.95 and −1.79 GPa, which is a bulk modulus of 93.5 GPa. Each 1% of volume changes a by 0.32% and c by 0.36%.", "The integral of the spin density's size, which is 0.75 μB per atom, changes by −2.90% when squeezed and by +2.82% when stretched, so d ln m/d ln V is 1.43."]}, "run_times": {"this_property": ["r²SCAN relaxation in a fixed cell, 5 runs (12 atoms, 484 k-points, spin-polarised): from 18 s (1 step) to 43 s (3 steps) on 16 vCPUs (AMD EPYC), summing to 2.3 min."]}}